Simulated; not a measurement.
{"formula": "Ba(N3)2", "space_group": "P2_1/m", "property": "relaxed structure and ground state", "method": {"name": "B3LYP", "program": "dft", "in_general": "The crystal is relaxed with density functional theory in a plane-wave PAW code, using B3LYP, a hybrid functional that was fitted to molecules, with a fifth of exact exchange, with spin. DFT starts from a learned potential's guess (PET-MAD or PET-OMat) where that lies near the starting structure, and from the starting structure too where the guess goes far. A few collinear magnetic orders are tried wherever a moment survives, and the relaxation keeps the starting symmetry unless such an order lowers it. All this is at 0 K, for perfectly ordered crystals, without zero-point energy, spin–orbit coupling, a Hubbard U or long-range dispersion forces. Here r²SCAN relaxes each crystal first and searches its magnetic orders. B3LYP then relaxes it again on a coarser k-mesh, and its energy is corrected to the usual mesh by the change that r²SCAN shows between the two. In HSE06, where we tested it, that leaves an error of about 2 meV per atom in an insulator, and up to 20 in a metal. Where both functionals give a crystal no moments and a gap of over 0.15 eV, and r²SCAN shows that the coarser mesh displaces its structure, that is corrected in the same way."}, "structure": {"cell": {"a": 5.539, "b": 4.44, "c": 9.842, "beta": 99.04}, "sites": [["Ba", "2e", 0.1739, 0.25, 0.2195], ["N", "2e", 0.1415, 0.25, 0.9024], ["N", "2e", 0.348, 0.25, 0.8885], ["N", "2e", 0.5531, 0.25, 0.877], ["N", "2e", 0.7131, 0.25, 0.3414], ["N", "2e", 0.7445, 0.25, 0.4615], ["N", "2e", 0.7756, 0.25, 0.5819]], "relaxed_in": "B3LYP", "starting_structure": "a measured one from the Crystallography Open Database", "before_relaxation": {"space_group": "P2_1/m", "cell": {"a": 5.448, "b": 4.399, "c": 9.613, "beta": 99.64}, "sites": [["Ba", "2e", 0.1712, 0.25, 0.2179], ["N", "2e", 0.1389, 0.25, 0.9044], ["N", "2e", 0.3509, 0.25, 0.8921], ["N", "2e", 0.562, 0.25, 0.8822], ["N", "2e", 0.7114, 0.25, 0.3358], ["N", "2e", 0.7412, 0.25, 0.4589], ["N", "2e", 0.7743, 0.25, 0.5831]]}}, "values": {"volume_Å3_per_atom": 17.08, "density_g_per_cm3": 3.08, "formation_energy_eV_per_atom": -0.071, "band_gap_eV": 5.44, "least_direct_gap_eV": 5.44, "magnetic_order": "none"}, "measured": ["Measured at an unlisted temperature: a = 5.448 Å, b = 4.399 Å, c = 9.613 Å and β = 99.64° (Reckeweg and Simon, Zeitschrift für Naturforschung B 58, 1097, 2003; COD 7222769). The relaxed volume is 5.2% larger. In the measured cell, the relaxed fractional coordinates put every atom within 0.07 Å of its measured place."], "notes_on_the_results": {"notes": ["Relaxed Ba(N₃)₂: space group P2_1/m, 14 atoms in the primitive cell, 17.08 Å³ per atom, 3.08 g/cm³", "Neighbours: Ba has 9 N at 2.93 to 3.10 Å [2 more N at 3.54 to 3.62 Å]. N1 has 1 N at 1.17 Å and 3 Ba (2 at 2.96 and 1 at 3.10 Å). N2 and N5 have 2 N at 1.16 to 1.17 Å (179 to 180° apart). N3, N4 and N6 have 1 N at 1.16 to 1.17 Å and 2 Ba at 2.93 to 3.04 Å.", "Formation energy: −0.071 eV per atom, from bcc Ba (space group Im-3m) and N₂ molecules.", "Magnetism: no moments.", "r²SCAN had relaxed the crystal to 16.25 Å³ per atom.", "Band gap (B3LYP): 5.44 eV, direct, at Γ. On this structure r²SCAN's gap is 4.24 eV, and direct."]}, "run_times": {"this_calculation": ["r²SCAN single point, 4 runs (14 atoms): from 5 s (18 k-points) to 28 s (48 k-points, spin-polarised) on 4 vCPUs, summing to 59 s.", "r²SCAN relaxation (14 atoms, 48 k-points, 8 steps): 21 s on 16 vCPUs (AMD EPYC).", "B3LYP relaxation (14 atoms, 18 k-points, 8 steps): 2.4 min on 16 vCPUs (AMD EPYC).", "r²SCAN single point with band energies (14 atoms, 50 k-points, bands at 112 k-points): 5 s on 16 vCPUs (AMD EPYC).", "r²SCAN single point with band energies (14 atoms, 50 k-points, bands at 5 k-points): 7 s on 4 vCPUs (Intel Xeon).", "B3LYP single point with band energies (14 atoms, 24 k-points, bands at 2 k-points): 32 s on 16 vCPUs (Intel Xeon).", "Together these used 58 vCPU-minutes."]}}